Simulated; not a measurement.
{"formula": "Sc2InGa", "space_group": "P4/mmm", "property": "orbital make-up of the electronic states", "method": {"name": "r²SCAN, with Löwdin's projections of the states", "program": "our DFT code", "known_error": "In our tests on 61 crystals, our DFT code and VASP agreed within 0.05 eV on a centre and 1 point on a share nine times in ten, but another choice of orbitals often changes a share by 10 to 60% of itself, and typically moves a centre by 0.1 eV, or by 0.3 for an early metal's d and 0.7 for a metal's p."}, "notes": ["Our DFT code projects the states on free atoms' orbitals, made orthogonal by Löwdin's method, and our own script averages over energy, so counts and shares are approximate.", "A shell's centre is the mean energy of the middle 80% of its filled states, over all its element's atoms, and its marks are the means around their 10% and 90% points. Its count includes its share of the bonds, so a formally empty shell has one too.", "Energies are from the Fermi level, and states are counted down to −17 eV. A shell may have gaps between its marks, so its centre is a mean and needn't be a level. Weight in a distant band can pull a mark far out, and the centre too.", "Densities of states are of both spins, and are converged to about 5%, except beside narrow peaks and in dips. Those at the Fermi level are averaged over about 0.1 eV, so beside a steep edge they take in its tail.", "The rest of the states lies in shells that aren't named, such as most elements' outer s, or in no orbital, as between the atoms. Most metals' empty p shells aren't projected on, so their neighbours' counts and shares take in part of that weight.", "The d shell of Sc is wide enough to take in part of the neighbours' states, so its weight in the filled states and at the Fermi level can be too high.", "These states are calculated without spin–orbit coupling, which would split In 5p.", "The remaining notes are on the crystal's structure and ground state.", "r²SCAN can give a metal moments that are too large, or that the real one lacks, and can choose the wrong order."], "structure": {"cell": {"a": 3.126, "c": 8.359}, "sites": [["Sc", "2g", 0, 0, 0.2702], ["In", "1c", 0.5, 0.5, 0], ["Ga", "1d", 0.5, 0.5, 0.5]], "relaxed_in": "r²SCAN", "starting_structure": "a calculated one from the Alexandria database"}, "values": {"filled_shells": {"Sc 3d": {"electrons_per_atom": 1.9, "centre_eV": -1.65, "lower_mark_eV": -5.1, "upper_mark_eV": -0.3}, "In 5s": {"electrons_per_atom": 1.1, "centre_eV": -5.98, "lower_mark_eV": -8.2, "upper_mark_eV": -2.7}, "In 5p": {"electrons_per_atom": 2.4, "centre_eV": -2.68, "lower_mark_eV": -6.5, "upper_mark_eV": -0.8}, "Ga 4s": {"electrons_per_atom": 1.2, "centre_eV": -6.61, "lower_mark_eV": -8.5, "upper_mark_eV": -3.5}, "Ga 4p": {"electrons_per_atom": 2.4, "centre_eV": -2.54, "lower_mark_eV": -6.3, "upper_mark_eV": -0.9}}, "states_at_the_fermi_level_per_eV_per_atom": 0.6, "mean_states_per_eV_per_atom_in_ranges_from_the_fermi_level": {"−1.5 to 0 eV": 0.57, "−0.3 to 0 eV": 0.45, "0 to 0.3 eV": 0.69, "0 to 1.5 eV": 0.72}, "shares_at_the_fermi_level_percent": {"Sc 3d": 75, "In 5p": 9, "Ga 4p": 8, "Ga 4s": 1, "In 5s": 1, "the rest": 6}, "states_at_the_fermi_level_per_eV_per_atom_of_its_element": {"Sc 3d": 0.9, "In 5s": 0.026, "In 5p": 0.21, "Ga 4s": 0.03, "Ga 4p": 0.2}}, "ground_state": {"method": "r²SCAN", "program": "our DFT code", "energy_above_hull_meV_per_atom": 28, "magnetic_order": "antiferromagnetic"}, "notes_on_the_results": {"notes": ["Within 1.5 eV of the Fermi level the density of states, per eV and atom and averaged over about 0.1 eV, is highest (0.90) at the upper end of that range. Within 1.5 eV of the Fermi level it is lowest (0.37) at −0.30 eV."]}, "run_times": {"this_property": ["Our DFT code, r²SCAN single point with density of states (4 atoms, 605 k-points, 3,528-point k-mesh for the density of states, spin-polarised): 67 s on 4 vCPUs (AMD EPYC)."]}}